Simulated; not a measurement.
{"formula": "C12H10CuN4O4", "space_group": "P2_1/c", "property": "orbital make-up of the electronic states", "method": {"name": "r²SCAN+rVV10, with Löwdin's projections of the states", "program": "our DFT code", "known_error": "In our tests on 61 crystals, our DFT code and VASP agreed within 0.05 eV on a centre and 1 point on a share nine times in ten, but another choice of orbitals often changes a share by 10 to 60% of itself, and typically moves a centre by 0.1 eV, or by 0.3 for an early metal's d and 0.7 for a metal's p."}, "notes": ["Our DFT code projects the states on free atoms' orbitals, made orthogonal by Löwdin's method, and our own script averages over energy, so counts and shares are approximate.", "A shell's centre is the mean energy of the middle 80% of its filled states, over all its element's atoms, and its marks are the means around their 10% and 90% points. Its count includes its share of the bonds, so a formally empty shell has one too.", "What a shell has below the lowest energy that is counted, as in the 2s bands of N, O and F, is left out, so its count can be short.", "Energies are from the valence-band top, and states are counted down to −12 eV. A shell may have gaps between its marks, so its centre is a mean and needn't be a level. Weight in a distant band can pull a mark far out, and the centre too.", "The shares of the highest filled and the lowest empty state are means over any states that are degenerate with them. Those within 0.3 eV can differ, since a flatter band nearby can outweigh that state.", "The rest of the states lies in shells that aren't named, such as most elements' outer s, or in no orbital, as between the atoms. Most metals' empty p shells aren't projected on, so their neighbours' counts and shares take in part of that weight.", "The remaining notes are on the crystal's structure and ground state.", "Without a U, the gap in r²SCAN+rVV10 of a compound with moments on an open d shell can be several times too narrow.", "r²SCAN+rVV10 can choose the wrong magnetic order, or give one to a crystal that really has none."], "caution": "The crystal's structure or ground state is in some doubt; see the notes after the results.", "structure": {"cell": {"a": 8.054, "b": 5.754, "c": 12.986, "beta": 96.42}, "sites": [["Cu", "2a", 0, 0, 0], ["C", "4e", 0.1803, 0.1209, 0.7037], ["C", "4e", 0.2391, 0.0749, 0.6091], ["C", "4e", 0.2393, 0.1832, 0.2587], ["C", "4e", 0.3561, 0.2181, 0.5693], ["C", "4e", 0.3553, 0.0374, 0.2203], ["C", "4e", 0.4144, 0.0887, 0.126], ["O", "4e", 0.051, 0.7386, 0.0867], ["O", "4e", 0.1695, 0.6321, 0.426], ["N", "4e", 0.1759, 0.6244, 0.0523], ["N", "4e", 0.2395, 0.6862, 0.9703], ["H", "4e", 0.091, 0.0059, 0.7335], ["H", "4e", 0.1929, 0.1449, 0.332], ["H", "4e", 0.4006, 0.1769, 0.4959], ["H", "4e", 0.3995, 0.6156, 0.7636], ["H", "4e", 0.5083, -0.0209, 0.0971]], "relaxed_in": "r²SCAN+rVV10", "starting_structure": "a measured one from the Crystallography Open Database"}, "values": {"filled_shells": {"Cu 3d": {"electrons_per_atom": 9.2, "centre_eV": -2.45, "lower_mark_eV": -4.6, "upper_mark_eV": -0.9}, "C 2p": {"electrons_per_atom": 2.8, "centre_eV": -4.75, "lower_mark_eV": -9.3, "upper_mark_eV": -1.2}, "O 2p": {"electrons_per_atom": 4.5, "centre_eV": -4.3, "lower_mark_eV": -9.1, "upper_mark_eV": -0.7}, "N 2p": {"electrons_per_atom": 2.5, "centre_eV": -5.92, "lower_mark_eV": -9.1, "upper_mark_eV": -1.2}, "H 1s": {"electrons_per_atom": 0.7, "centre_eV": -5.8, "lower_mark_eV": -9.7, "upper_mark_eV": -3.3}}, "shares_within_0.3_eV_of_the_valence_band_top_percent": {"O 2p": 50, "Cu 3d": 19, "N 2p": 13, "C 2p": 13, "the rest": 4}, "shares_within_0.3_eV_of_the_conduction_band_bottom_percent": {"Cu 3d": 58, "O 2p": 31, "N 2p": 3, "C 2p": 1, "the rest": 6}, "shares_of_the_highest_filled_state_percent": {"O 2p": 49, "N 2p": 17, "C 2p": 17, "Cu 3d": 16, "the rest": 1}, "shares_of_the_lowest_empty_state_percent": {"Cu 3d": 58, "O 2p": 30, "N 2p": 4, "C 2p": 1, "the rest": 6}, "other_spins_edge_below_the_valence_band_top_eV": 0.11, "other_spins_edge_above_the_conduction_band_bottom_eV": 0.83, "top_and_bottom_have_opposite_spins": false}, "ground_state": {"method": "r²SCAN+rVV10", "program": "our DFT code", "energy_above_hull_meV_per_atom": 466, "magnetic_order": "ferromagnetic", "kind_of_order_is_decided_in_this_method": false}, "notes_on_the_results": {"notes": ["The remaining notes are on the crystal's structure and ground state.", "Its volume ends 6% smaller than in the measured structure from which it began. The calculation leaves out thermal and zero-point expansion.", "The magnetic order is undecided, since the lowest states are too close to rank with confidence."]}, "run_times": {"this_property": ["Our DFT code, r²SCAN+rVV10 single point with density of states (62 atoms, 45 k-points, 350-point k-mesh for the density of states, spin-polarised): 4.3 min on 16 vCPUs (Intel Xeon)."]}}